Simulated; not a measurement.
{"formula": "Sc3RhCu2", "space_group": "P-3m1", "property": "relaxed structure and formation energy", "method": {"name": "r²SCAN", "program": "dft", "known_error": "On alloys and other crystals with few anions or none in our tests, it missed measured formation enthalpies by 0.05 eV per atom and volumes by 1.5% on average. Its competing phases and elements may have used any of our builds. Put on one zero, their energies agreed within 0.13 meV per atom in nine of ten, but about one magnetic run in fifty ended in another state."}, "notes": ["A learned potential took the relaxation's first steps, and DFT finished it. No distortion of lower symmetry was looked for, except any that an order of spins or orbitals brings, so the crystal may be unstable against one.", "The hull is built from a list of measured and predicted phases of these elements, in the same method. Most of those were relaxed by a learned potential and then loosely by DFT, which in a few left the potential's cell as it was.", "In our tests the cohesive energies of 22 transition metals missed by 0.4 eV per atom on average, and a compound carries its elements' errors in proportion.", "The states at the Fermi level are averaged over about 0.1 eV.", "A label such as Sc1 counts that element's sites, in the structure's order.", "The formation energy is relative to hcp Sc (ferromagnetic in r²SCAN, unlike the real metal; the moments lower that metal by about 40 meV per Sc atom), fcc Rh and fcc Cu.", "Our list of phases has no other structure of this formula, so none was compared."], "structure": {"cell": {"a": 4.565, "c": 11.193}, "sites": [["Sc", "2c", 0, 0, 0.2483], ["Sc", "2d", "1/3", "2/3", 0.0835], ["Sc", "2d", "1/3", "2/3", 0.5852], ["Rh", "2d", "1/3", "2/3", 0.834], ["Cu", "1a", 0, 0, 0], ["Cu", "1b", 0, 0, 0.5], ["Cu", "2d", "1/3", "2/3", 0.3341]], "relaxed_in": "r²SCAN", "before_relaxation": {"source": "a calculated one from the Alexandria database", "space_group": "P-3m1", "cell": {"a": 4.596, "c": 11.275}, "sites": [["Sc", "2c", 0, 0, 0.248], ["Sc", "2d", "1/3", "2/3", 0.0835], ["Sc", "2d", "1/3", "2/3", 0.5855], ["Rh", "2d", "1/3", "2/3", 0.8339], ["Cu", "1a", 0, 0, 0], ["Cu", "1b", 0, 0, 0.5], ["Cu", "2d", "1/3", "2/3", 0.3352]]}}, "values": {"formation_energy_eV_per_atom": -0.531, "energy_above_hull_meV_per_atom": 6, "cohesive_energy_eV_per_atom": 4.75, "band_gap_eV": 0.0, "states_at_fermi_level_per_eV_per_atom": 0.62, "unenhanced_sommerfeld_coefficient_mJ_per_K2_per_mol_of_atoms": 1.47, "density_g_per_cm3": 6.0, "volume_Å3_per_atom": 16.83, "magnetic_order": "none", "dimensions_of_bonding": 3, "is_polar": false, "nearest_neighbours_Å": {"Sc–Cu": 2.78, "Sc–Rh": 2.78}, "neighbours": {"Sc1": "5 Cu (1 at 2.78, 3 at 2.80 and 1 at 2.82 Å), 3 Rh at 2.79 Å and 6 Sc (3 at 3.22 and 3 at 3.23 Å)", "Sc2": "4 Rh at 2.79 Å, 4 Cu at 2.80 Å and 6 Sc (3 at 3.22 and 3 at 3.23 Å)", "Sc3": "1 Rh at 2.78 Å, 7 Cu (3 at 2.79, 3 at 2.80 and 1 at 2.81 Å) and 6 Sc (3 at 3.23 and 3 at 3.25 Å)", "Rh": "8 Sc (1 at 2.78 and 7 at 2.79 Å) and 6 Cu (3 at 3.22 and 3 at 3.24 Å)", "Cu1": "8 Sc (2 at 2.78 and 6 at 2.80 Å) and 6 Rh at 3.22 Å", "Cu2": "8 Sc (6 at 2.80 and 2 at 2.82 Å) and 6 Cu at 3.22 Å", "Cu3": "8 Sc (3 at 2.79, 4 at 2.80 and 1 at 2.81 Å), 3 Cu at 3.22 Å and 3 Rh at 3.24 Å"}, "lowest_mixture_of_other_formulas": [{"formula": "Sc2RhCu", "space_group": "Pmma", "share_of_atoms": 0.667, "formation_energy_eV_per_atom": -0.671, "structure_is_from": "Alexandria"}, {"formula": "ScCu", "space_group": "Pm-3m", "share_of_atoms": 0.333, "formation_energy_eV_per_atom": -0.27, "structure_is_from": "the Materials Project"}], "energy_above_that_mixture_meV_per_atom": 6}, "notes_on_the_results": {"notes": ["The relaxed crystal is itself among the listed phases, one from Alexandria.", "No lower state came from starting with parallel or opposed spins."]}, "run_times": {"relaxation_and_ground_state": ["The learned potential PET-MAD, first guess at the structure, which DFT may not use (12 atoms): 18 s on 4 vCPUs (AMD EPYC).", "r²SCAN single point, 12 runs (12 atoms): from 14 s (243 k-points, light settings) to 59 s (605 k-points) on 4 vCPUs (Intel Xeon), summing to 5.5 min.", "r²SCAN relaxation (12 atoms, 243 k-points, 5 steps): 16 s on 4 vCPUs (AMD EPYC 9R45).", "r²SCAN single point with band energies (12 atoms, 243 k-points, bands at 139 k-points): 27 s on 4 vCPUs (AMD EPYC 9R45).", "Together these used 26 vCPU-minutes."]}}